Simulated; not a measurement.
{"formula": "Sr6SnO8", "space_group": "Fm-3m", "property": "band gap under pressure", "method": {"name": "r²SCAN, from cells of slightly less and more volume with the shape and atoms relaxed, at 0 K", "program": "dft", "known_error": "In our tests of r²SCAN on nine mostly stiff crystals without moments, the gap's dE/d ln V was on average 1.0 eV from the measured one and its dE/dP 7 meV per GPa, though a soft crystal's error per GPa can be many times that."}, "notes": ["The slopes leave out spin–orbit coupling, which can change them.", "The remaining notes are on the crystal's structure and ground state.", "The gap in r²SCAN is typically 20 to 30% too narrow, by our tests."], "structure": {"cell": {"a": 10.135}, "sites": [["Sr", "24d", 0, 0.25, 0.25], ["Sn", "4a", 0, 0, 0], ["O", "8c", 0.25, 0.25, 0.25], ["O", "24e", 0.2105, 0, 0]], "relaxed_in": "r²SCAN", "starting_structure": "a calculated one, made by putting other elements into a structure from the Materials Project or the Crystallography Open Database and relaxing it with the learned potential PET-OMat"}, "values": {"gap_slope_with_pressure_meV_per_GPa": 39.8, "gap_slope_with_log_volume_eV": -3.68, "least_direct_gap_slope_with_log_volume_eV": -3.41, "hydrostatic_bulk_modulus_GPa": 92.4}, "ground_state": {"method": "r²SCAN", "program": "dft", "energy_above_hull_meV_per_atom": 31, "band_gap_eV": 2.91, "band_gap_with_spin_orbit_eV": 2.9, "magnetic_order": "none"}, "notes_on_the_results": {"notes": ["With 2% less and more volume (steps of 0.02 in ln V), and the shape and atoms relaxed, the pressure changes by +1.93 and −1.77 GPa, which is a bulk modulus of 92.4 GPa.", "The r²SCAN gap changes by +73 meV when squeezed and by −74 meV when stretched, so dE/d ln V is −3.68 eV and dE/dP is 39.8 meV per GPa.", "The least direct gap changes by +68 meV when squeezed and by −69 meV when stretched, so its dE/d ln V is −3.41 eV and its dE/dP is 36.9 meV per GPa."]}, "run_times": {"this_property": ["r²SCAN relaxation in a fixed cell, 3 runs (15 atoms, 6×6×6 k-mesh): from 4 s (1 step) to 13 s (3 steps) on 16 vCPUs, summing to 25 s.", "r²SCAN single point with band energies, 3 runs (15 atoms, 4×4×4 k-mesh, bands at 8 k-points): 5 s each on 4 vCPUs (AMD EPYC), summing to 15 s.", "Together these used 7.7 vCPU-minutes."]}}